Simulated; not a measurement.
{"formula": "MgAu3Ge", "space_group": "P-1", "property": "plasma frequency and Fermi velocity", "method": {"name": "r²SCAN", "program": "The DFT code and BoltzTraP2 26.3.1", "known_error": "In our tests on 28 metals, its plasma frequencies missed the measured ones by 13% in the median and were mostly too high, most of all in the magnets Fe and FeSn, at 1.7 and 2.6 times the measured."}, "notes": ["BoltzTraP2 interpolated the bands from 4622 irreducible k-points. The sums over the Fermi surface are at 300 K, without spin–orbit coupling. The plasma frequency is Drude's, unscreened. All electrons are taken to have one mean free path λ, which isn't calculated. Correlations that make electrons heavier are left out."], "values": {"plasma_frequency_eV": 5.54, "rms_fermi_velocity_1e5_m_per_s": 9.77, "resistivity_times_mean_free_path_1e-16_ohm_m2": 16.8, "lowest_plasma_frequency_eV": 4.0, "highest_plasma_frequency_eV": 7.16, "resistivity_times_mean_free_path_along_best_axis_1e-16_ohm_m2": 10.9, "resistivity_times_mean_free_path_along_worst_axis_1e-16_ohm_m2": 27.8}, "structure": {"cell": {"a": 5.06, "b": 4.962, "c": 7.501, "alpha": 71.25, "beta": 86.84, "gamma": 88.35}, "sites": [["Mg", "2i", 0.2165, 0.3457, 0.2987], ["Au", "2i", 0.2523, 0.9367, 0.1064], ["Au", "2i", 0.2636, 0.5366, 0.8948], ["Au", "2i", 0.2968, 0.7465, 0.4974], ["Ge", "2i", 0.223, 0.1179, 0.7181]], "relaxed_in": "r²SCAN", "starting_structure": "a calculated one from the Alexandria database"}, "ground_state": {"method": "r²SCAN", "program": "dft", "energy_above_hull_meV_per_atom": 130, "magnetic_order": "none"}, "notes_on_the_results": {"notes": ["The plasma frequency is 7.16 eV at 2° from b, 4.98 at 2° from the normal to the bc plane and 4.00 at 4° from the normal to the ab plane, with a root mean square of 5.54. On their own k-mesh, these sums have 0.22 states per eV and atom at the Fermi level.", "The resistivity times λ is 10.9 × 10⁻¹⁶ Ω m² at 2° from b, 19.7 at 2° from a and 27.8 at 2° from the normal to the ab plane, with a harmonic mean of 16.8."]}, "run_times": {"this_property": ["r²SCAN single point with band energies, 12 runs (10 atoms, 270 k-points): from 16 s (bands at 211 k-points) to 43 s (bands at 617 k-points) on 16 vCPUs, summing to 5.0 min.", "BoltzTraP2, band interpolation and Boltzmann transport, 3 runs (10 atoms, 4 bands): from 12 s (211 irreducible k-points) to 24 s (1,585 irreducible k-points) on 4 vCPUs (AMD EPYC), summing to 49 s.", "BoltzTraP2, band interpolation and Boltzmann transport (10 atoms, 4 bands, 4,622 irreducible k-points): 45 s on 32 vCPUs (Intel Xeon).", "Together these used 1.8 vCPU-hours."]}}